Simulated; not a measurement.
{"formula": "Ba2Bi2O5", "space_group": "P2_1/c", "property": "effective masses", "method": {"name": "r²SCAN without spin–orbit coupling or phonons, as the bare bands' conductivity masses, averaged over each edge's carriers at 300 K", "program": "The DFT code and BoltzTraP2 26.3.1", "known_error": "In our tests against HSE06 with spin–orbit coupling, r²SCAN's mean masses were 8% off for the electrons of 12 semiconductors and 13% off for the holes of nine, which were mostly too light."}, "notes": ["A carrier's mass is the harmonic mean over directions.", "The distance to the next band is the least at one k-point, among the states within 0.1 eV of the edge.", "Spin–orbit coupling on its heavy atoms can change the masses markedly.", "Coordinates of k are in the reciprocal axes of the conventional cell.", "The remaining notes are on the crystal's structure and ground state.", "With spin–orbit coupling a gap in r²SCAN is usually too narrow, so it needn't be nearer the real one than the gap without."], "structure": {"cell": {"a": 7.415, "b": 7.545, "c": 6.166, "beta": 100.36}, "sites": [["Ba", "4e", 0.3662, 0.0758, 0.2245], ["Bi", "4e", 0.1295, 0.6199, 0.2298], ["O", "2a", 0, 0, 0], ["O", "4e", 0.3091, 0.7316, 0.961], ["O", "4e", 0.3139, 0.0875, 0.7569]], "relaxed_in": "r²SCAN", "starting_structure": "a calculated one from the Materials Project"}, "values": {"electron_mass_mₑ": 0.62, "electron_masses_by_direction_mₑ": {"normal to the ab plane": 0.45, "along a": 0.77, "along b": 0.77}, "electron_density_of_states_mass_mₑ": 0.62, "effective_density_of_conduction_states_at_300_K_per_cm3": 1.2e+19, "conduction_bottom_at": "zone-boundary point k = (0.5, 0, 0)", "distance_to_the_next_conduction_band_eV": 0.94, "hole_mass_mₑ": 1.7, "hole_masses_by_direction_mₑ": {"along b": 1.4, "at 14° from a": 1.7, "at 14° from the normal to the ab plane": 2.2}, "hole_density_of_states_mass_mₑ": 1.7, "effective_density_of_valence_states_at_300_K_per_cm3": 5.8e+19, "valence_top_at": "Γ", "distance_to_the_next_valence_band_eV": 0.03}, "ground_state": {"method": "r²SCAN", "program": "dft", "energy_above_hull_meV_per_atom": 0, "magnetic_order": "none"}, "notes_on_the_results": {"notes": ["The remaining notes are on the crystal's structure and ground state.", "Without spin–orbit coupling, a wide gap in r²SCAN of an oxide of Bi is typically within about 10% of the measured edge of absorption."]}, "run_times": {"this_property": ["r²SCAN single point with band energies, 5 runs (18 atoms, 36 k-points): from 7 s (bands at 53 k-points) to 56 s (bands at 320 k-points) on 16 vCPUs, summing to 3.2 min.", "r²SCAN single point with band energies (18 atoms, 36 k-points, bands at 18 k-points): 23 s on 4 vCPUs (AMD EPYC).", "BoltzTraP2, band interpolation and Boltzmann transport (18 atoms, 3 bands, 577 irreducible k-points): 16 s on 4 vCPUs (AMD EPYC).", "Together these used 55 vCPU-minutes."]}}